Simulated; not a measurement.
{"formula": "Ca2NCl", "space_group": "R-3m", "property": "phonon spectrum", "method": {"name": "harmonic phonons by finite displacements in r²SCAN", "program": "Our DFT code for the forces and phonopy 4.13 for the interpolation, with our own scripts for the force constants and sums", "known_error": "In our tests of r²SCAN on insulators without moments, the highest optical frequency at Γ, without any longitudinal shift, was typically 1.3% from the measured one (91 crystals) and the entropy at 298 K 1.2% (62), with nine in ten within about 6 and 4%, but one soft polar mode was 30% too low."}, "notes": ["The force constants are from frozen waves at 8 distinct wavevectors, on a superlattice that is at least 14 Å across.", "The LO–TO splitting is from Born charges and ε∞ found by perturbation theory in our DFT code with r²SCAN.", "The optical frequencies at Γ are without the shift of the longitudinal modes.", "The sums over the modes are given whether or not the crystal survives to each temperature, and leave out anharmonicity and thermal expansion.", "An instability between the calculated wavevectors could be missed, as could a weak one to a uniform strain.", "The Debye temperature is that of a Debye spectrum with the same mean frequency, and can lie far from the usual one, which rests on the sound waves.", "The dispersion's lines are in the reciprocal axes of the conventional cell, and run from Γ up to the wave that doubles the primitive cell. A point with * is interpolated, which is least sure for the lowest branches, and can make a real mode imaginary. At ζ = 0 the longitudinal modes have their shift for that direction.", "Wavevectors q are in the reciprocal axes of the conventional cell.", "The remaining notes are on the crystal's structure and ground state.", "The gap in r²SCAN is typically 20 to 30% too narrow, by our tests."], "structure": {"cell": {"a": 3.647, "c": 19.728}, "sites": [["Ca", "6c", 0, 0, 0.2713], ["N", "3a", 0, 0, 0], ["Cl", "3b", 0, 0, 0.5]], "relaxed_in": "r²SCAN", "starting_structure": "a calculated one from the Materials Project"}, "values": {"has_imaginary_modes": false, "highest_frequency_cm-1": 520, "optical_frequencies_at_gamma_cm-1": [132, 132, 181, 181, 195, 318, 318, 326, 439], "highest_longitudinal_frequency_at_gamma_cm-1": 519, "frequencies_at_zone_boundary_cm-1": {"q = (0, 0, 3/2)": [71, 71, 106, 106, 135, 179, 185, 185, 319, 319, 340, 520], "q = (1/2, 0, 1/2)": [132, 168, 170, 177, 193, 203, 204, 262, 301, 322, 331, 483], "q = (0, 1/2, 1)": [135, 154, 164, 172, 190, 195, 204, 262, 321, 322, 328, 477]}, "dispersion_cm-1": {"(ζ, 0, 0)": {"ζ = 0": [0, 0, 0, 132, 147, 181, 181, 195, 318, 326, 439, 512], "ζ = 3/8*": [125, 147, 160, 175, 182, 194, 217, 256, 288, 321, 353, 492], "ζ = 3/4": [100, 104, 141, 163, 169, 188, 191, 237, 281, 321, 422, 475], "ζ = 9/8*": [81, 86, 117, 117, 139, 179, 186, 209, 299, 320, 412, 493], "ζ = 3/2": [135, 154, 164, 172, 190, 195, 204, 262, 321, 322, 328, 477]}, "(ζ, ζ, 0)": {"ζ = 0": [0, 0, 0, 132, 147, 181, 181, 195, 318, 326, 439, 512], "ζ = 1/6*": [106, 119, 157, 158, 178, 197, 213, 233, 280, 328, 389, 496], "ζ = 1/4": [146, 162, 171, 176, 186, 203, 239, 251, 279, 327, 374, 465], "ζ = 1/3*": [161, 167, 168, 188, 194, 197, 257, 267, 271, 308, 421, 422], "ζ = 1/2": [135, 154, 164, 172, 190, 195, 204, 262, 321, 322, 328, 477]}, "(0, 0, ζ)": {"ζ = 0": [0, 0, 0, 132, 132, 181, 181, 245, 318, 318, 326, 519], "ζ = 3/8*": [23, 23, 41, 130, 130, 182, 182, 237, 318, 318, 329, 519], "ζ = 3/4*": [44, 44, 81, 122, 122, 183, 183, 218, 319, 319, 334, 520], "ζ = 9/8*": [62, 62, 112, 112, 116, 184, 184, 195, 319, 319, 338, 520], "ζ = 3/2": [71, 71, 106, 106, 135, 179, 185, 185, 319, 319, 340, 520]}}, "density_of_states": {"bin_width_cm-1": 40, "percent_of_modes": [0, 1, 5, 16, 28, 9, 9, 7, 9, 4, 2, 4, 4]}, "mean_frequency_cm-1": 239, "mean_frequency_by_element_cm-1": {"Ca": 212, "N": 373, "Cl": 159}, "debye_temperature_of_the_mean_frequency_K": 459, "widest_gap_cm-1": 0, "zero_point_energy_meV_per_atom": 44.5, "vibrational_free_energy_meV_per_atom": {"50 K": 44, "100 K": 43, "200 K": 30, "298 K": 9, "600 K": -99, "1000 K": -299}, "vibrational_entropy_J_per_K_mol_atoms": {"50 K": 1.2, "100 K": 6.2, "200 K": 17.0, "298 K": 25.3, "600 K": 41.6, "1000 K": 54.1}, "isochoric_heat_capacity_J_per_K_mol_atoms": {"50 K": 3.5, "100 K": 11.5, "200 K": 19.3, "298 K": 22.0, "600 K": 24.2, "1000 K": 24.7}, "isochoric_specific_heat_at_298_K_J_per_g_K": 0.68, "mean_on_site_force_constant_N_per_m": {"Ca": 119, "N": 122, "Cl": 56}, "rms_displacement_along_one_axis_at_298_K_Å": {"Ca": 0.082, "N": 0.085, "Cl": 0.101}, "rms_displacement_along_one_axis_at_0_K_Å": {"Ca": 0.048, "N": 0.06, "Cl": 0.056}, "rms_displacement_by_axis_at_298_K_Å": {"Ca": {"c": 0.083, "perpendicular to c": 0.082}, "N": {"c": 0.091, "perpendicular to c": 0.081}, "Cl": {"c": 0.095, "perpendicular to c": 0.103}}}, "ground_state": {"method": "r²SCAN", "program": "our DFT code", "energy_above_hull_meV_per_atom": 0, "magnetic_order": "none"}, "notes_on_the_results": {"notes": ["The zone's boundary is listed only where a wave doubles the cell. The softest mode there has 86% of its kinetic energy on Ca and 14% on N, and moves the atoms mostly perpendicular to c.", "The spectrum has no gap wider than 6 cm⁻¹.", "The remaining notes are on the crystal's structure and ground state.", "An estimate puts this formula's other structure higher. It rests on a stored DFT result in ABINIT's r²SCAN, shifted by a fit to the scale of our DFT code's r²SCAN. Only the shift depends on a structure that a learned potential relaxed."]}, "run_times": {"this_property": ["Our DFT code, r²SCAN single point, 19 runs: from 6 s (4 atoms, 256 k-points) to 25 s (8 atoms, 128 k-points) on 4 vCPUs (AMD EPYC), summing to 5.0 min.", "Our DFT code, r²SCAN single point, 15 runs (16 atoms, 64 k-points): 10 to 16 s each on 16 vCPUs (AMD EPYC), summing to 3.0 min.", "Our DFT code, r²SCAN DFPT permittivity and Born charges with their ground state (4 atoms, 242 k-points, further k-points of its own for the field's response): 10 s on 4 vCPUs (AMD EPYC).", "phonopy, phonon spectrum and thermal properties from given force constants (4 atoms): 2 s on 4 vCPUs (AMD EPYC).", "phonopy, phonon density of states from given force constants (4 atoms): 3 s on 4 vCPUs (AMD EPYC).", "phonopy, phonon dispersion from given force constants (4 atoms): 2 s on 4 vCPUs (AMD EPYC).", "Together these used 68 vCPU-minutes."]}}